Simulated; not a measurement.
{"formula": "C12H14N2NiO4", "space_group": "C2/c", "property": "Bader charges", "method": {"name": "r²SCAN+rVV10, with Bader's analysis of the density", "program": "our DFT code", "known_error": "In our tests on over 100 crystals, our DFT code's and VASP's mean charges of an element differed by 0.01 e in the median, and by about 0.3 e at most, in perchlorates, where our DFT code's match a calculation with all the electrons."}, "notes": ["Sites are numbered by element in the order of the structure's list, and are given only where an element's atoms differ by 0.05 e or more.", "A Bader charge is not an oxidation state: in a salt it's usually smaller, and in an alloy it also counts how the atoms share the space.", "Our own script averages the atoms' charges, and gives any maximum of the density on a bond between two like atoms of a non-metal or metalloid to those atoms.", "The remaining notes are on the crystal's structure and ground state.", "Without a U, the gap in r²SCAN+rVV10 of a compound with moments on an open d shell can be several times too narrow.", "r²SCAN+rVV10 can choose the wrong magnetic order, or give one to a crystal that really has none."], "structure": {"cell": {"a": 19.021, "b": 6.708, "c": 10.21, "beta": 109.03}, "sites": [["N", "8f", 0.0027, 0.1675, 0.0916], ["H", "8f", 0.0261, 0.2668, 0.0411], ["H", "8f", 0.0312, 0.1112, 0.6878], ["H", "8f", 0.0953, -0.0003, 0.4592], ["H", "8f", 0.1036, 0.2328, 0.5446], ["H", "8f", 0.1071, 0.0523, 0.2074], ["H", "8f", 0.1636, 0.3064, 0.1329], ["H", "8f", 0.2188, 0.381, 0.761], ["Ni", "4e", 0, 0.3505, 0.25], ["C", "8f", 0.0549, 0.0022, 0.6344], ["C", "8f", 0.068, 0.1022, 0.5105], ["C", "8f", 0.1127, 0.4601, 0.8748], ["C", "8f", 0.1836, 0.3521, 0.9397], ["C", "8f", 0.2011, 0.2788, 0.0746], ["C", "8f", 0.2328, 0.3234, 0.8656], ["O", "8f", 0.0554, 0.4219, 0.9078], ["O", "8f", 0.1099, 0.4074, 0.2846]], "relaxed_in": "r²SCAN+rVV10", "starting_structure": "a measured one from the Crystallography Open Database"}, "values": {"mean_charges_e": {"N": -1.11, "H": 0.11, "Ni": 1.24, "C": 0.37, "O": -1.25}, "charges_of_unlike_sites_e": {"H1": 0.45, "H2": 0.04, "H3": 0.03, "H4": 0.04, "H5": 0.05, "H6": 0.11, "H7": 0.07, "C1": 0.31, "C2": 0.33, "C3": 1.67, "C4": -0.04, "C5": -0.04, "C6": -0.03}, "mean_basin_volumes_Å3": {"N": 9.9, "H": 5.8, "Ni": 9.7, "C": 9.2, "O": 16.0}}, "ground_state": {"method": "r²SCAN+rVV10", "program": "our DFT code", "energy_above_hull_meV_per_atom": 146, "magnetic_order": "antiferromagnetic"}, "notes_on_the_results": {"notes": ["The basins leave out 7% of the cell, where the density is under 0.001 electrons per bohr³."]}, "run_times": {"this_property": ["Our DFT code, r²SCAN+rVV10 single point with Bader charges (66 atoms, 72 k-points, spin-polarised): 2.3 min on 16 vCPUs (AMD EPYC)."]}}